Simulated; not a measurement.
{"formula": "K3PaF8", "space_group": "I4/mmm", "property": "elastic stiffness", "method": {"name": "r²SCAN, from the stresses under strains of about 1% with the atoms relaxed, at 0 K", "program": "dft", "known_error": "In our tests of r²SCAN on semiconductors and insulators without moments, the bulk modulus was typically 6% from the measured one (167 crystals), and the shear modulus 4%, mostly too high (57), but no tested crystal had Pa."}, "notes": ["The constants are the independent ones, in Voigt's notation, with x along a and y in the plane of a and b.", "The first three moduli are a polycrystal's, as Hill's means of Reuss's and Voigt's bounds, and they give the sound speeds and the Debye temperature. The hydrostatic bulk modulus is a single crystal's, in the limit of zero pressure. The minimum conductivity is Cahill's estimate of what vibrations alone would carry in the same solid fully disordered, at high temperature, and isn't the crystal's.", "An elastically stable crystal can still have unstable vibrations.", "The values leave out spin–orbit coupling.", "The remaining notes are on the crystal's structure and ground state.", "Few compounds of Pa have been made, so a missing competing phase is likelier than usual.", "Where empty 5f levels set the gap, that in r²SCAN can be far narrower than a hybrid functional's, and we haven't tested it against measurement.", "With spin–orbit coupling a gap in r²SCAN is usually too narrow, so it needn't be nearer the real one than the gap without."], "values": {"bulk_modulus_GPa": 37.0, "shear_modulus_GPa": 19.0, "young_modulus_GPa": 48.8, "poisson_ratio": 0.28, "elastically_stable": true, "elastic_constants_GPa": {"C11": 58.0, "C12": 27.1, "C13": 24.6, "C33": 64.6, "C44": 20.0, "C66": 21.1}, "density_g_per_cm3": 4.03, "hydrostatic_bulk_modulus_GPa": 37.0, "bulk_modulus_bounds_GPa": [37.0, 37.0], "shear_modulus_bounds_GPa": [18.9, 19.2], "universal_anisotropy_index": 0.07, "bulk_over_shear_modulus": 1.94, "young_moduli_along_x_y_z_GPa": [42.2, 42.2, 50.4], "linear_compressibilities_along_x_y_z_per_TPa": [9.33, 9.33, 8.37], "longitudinal_sound_speed_km_per_s": 3.94, "transverse_sound_speed_km_per_s": 2.17, "mean_sound_speed_km_per_s": 2.42, "debye_temperature_K": 280, "minimum_lattice_thermal_conductivity_W_per_m_K": 0.69}, "structure": {"cell": {"a": 5.924, "c": 11.754}, "sites": [["K", "2a", 0, 0, 0], ["K", "4d", 0, 0.5, 0.25], ["Pa", "2b", 0, 0, 0.5], ["F", "16m", 0.2157, 0.2157, 0.3911]], "relaxed_in": "r²SCAN", "starting_structure": "a calculated one from the Alexandria database"}, "ground_state": {"method": "r²SCAN", "program": "dft", "energy_above_hull_meV_per_atom": 0, "magnetic_order": "none"}, "run_times": {"this_property": ["r²SCAN relaxation in a fixed cell for the elastic constants, 4 runs (12 atoms, 5×5×5 k-mesh, 4 steps): 10 to 19 s each on 16 vCPUs (Intel Xeon), summing to 51 s.", "r²SCAN relaxation in a fixed cell for the elastic constants (12 atoms, 5×5×5 k-mesh, 1 step): 10 s on 4 vCPUs (Intel Xeon).", "Together these used 14 vCPU-minutes."]}}